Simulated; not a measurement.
{"property": "hyperfine couplings of a paramagnetic defect, as ESR and ENDOR would see them", "host": "polar orthorhombic HfO₂", "formula": "HfO2", "defect": "Zr on a site of Hf next to a vacancy of O", "symbol": "Zr_Hf–v_O", "charge": 1, "spin_S": "1/2", "lies_on": "site 1 of O's 2 kinds (3 Hf at a mean 2.10 Å in the crystal)", "method": "Every coupling is calculated by DFT, and not measured, in the plane-wave PAW program VASP 6.6.1 (a patched build), with the tensors as in Szász, Hornos, Marsman and Gali (Phys. Rev. B 88, 075202). Each is under its method's name: the screened hybrid HSE06; DD-PBE0, an unscreened hybrid with a share of 1/ε∞ = 0.212 of exact exchange (with ε∞ from r²SCAN in our DFT code); the meta-GGA r²SCAN; or the GGA PBEsol. With less exact exchange a trapped carrier tends to spread further. The cell has 144 sites, on r²SCAN's lattice from our DFT code, with the Γ point alone, a cutoff of 400 eV and the PAW files Hf_sv, O and Zr_sv_GW. The starting structure and the spin came from an earlier search over sites, shapes and spins, in r²SCAN and HSE06 in our DFT code. HSE06 relaxed it at that spin, aiming at forces under 0.05 eV/Å. Each method was then made self-consistent at that one structure and spin, from HSE06's orbitals. The contact term includes VASP's perturbative term for the core's polarisation at O, which VASP finds with a GGA's potential in every method. It leaves out the frozen core's polarisation at Hf and Zr. No quadrupole coupling is given for Hf, as the field gradient there depends too much on the PAW file or on spin–orbit coupling. The calculation is scalar-relativistic, with no spin–orbit coupling, and so has no g shift and no orbital term. It has no vibrations either. Nuclear spins, moments and abundances are from EasySpin's table, after Stone (IAEA INDC(NDS)-0658 and 0650).", "lab_check": "For nuclei other than transition-metal guests' own, the method passed its check against 73 measured couplings of 45 centres: HSE06's median error in a coupling's size was 7%, with 65 within 30%. DD-PBE0's was 7%, r²SCAN's 10% and PBEsol's 19%. HSE06's median error in 16 measured quadrupole couplings' sizes was 8%, and 58 of 71 centres had the point group of their source's model. Signs weren't checked, and many of the measured values were read from abstracts or from others' tables. Another 8 measured centres have no finished calculation.", "known_error": "In tests in HSE06 on a few centres, the largest coupling of the atom with the most spin changed by up to 7% in a cell twice as large (5 centres, in SiC, AlN, Si₃N₄ and HfO₂), by up to 3% with a higher cutoff and finer grids (9 centres), and by under 1% when relaxed further (10). In the first two of those tests, weaker couplings changed by up to 11% and 6%. All of those were at the Γ point. For five more centres in smaller cells of InGaZnO₄, In₂O₃ and ZnO, three of them at a mean-value point, the higher cutoff and finer grids changed none by over 4%. In narrower gaps the spin reaches further, and the errors are larger: for Se⁺ in Si, in PBEsol, 512 sites on a mesh changed the nearest Si's coupling by about 20%, and a weaker one by over a factor of two. Each PAW file was tested on a few small radicals or free ions, against all-electron X2C in PySCF in the same functional, with the coupling's operator by our own code. Each isotope below has VASP's error in a for the worst test with s-like spin, and for the worst with pure p or d spin, whose a comes from polarisation alone, where there was such a test. Those errors are percentages of the all-electron HSE06 value, and a positive one lies on the side away from zero. With p or d spin, much of r²SCAN's and PBEsol's difference from HSE06 in a is this error in the core's treatment, so b and the atoms' spins compare the functionals more fairly. The field gradients weren't tested in that way. Quadrupole couplings of B, Zn, Ga, Ge and In may be somewhat off. Searching 61 defects again, with three times the random moves, found a lower state at 7 of their 183 stable charges (4%).", "definitions": "Couplings are for H = S·A·I, with the state's whole spin S, and include the sign of the isotope's magnetic moment. The isotropic part a is the contact term. The axial part b is half of the dipolar principal value of largest size, so an axial tensor has a + 2b along its axis and a − b across it. At g = 2, 28.0 MHz splits a line by 1 mT. Vzz is the electric field gradient's principal value of largest size, and η is |Vxx − Vyy|/|Vzz|. In the methods other than HSE06, b and Vzz are from the principal values whose axes lie nearest to HSE06's. An atom's spin is the net spin, in electrons, of all the space that is nearer to it than to any other atom, so a vacancy's is shared among its neighbours. The parts by angular momentum are those within its PAW sphere, which misses much of a diffuse orbital and can take in some of a neighbour's. Places are in Å from the defect's middle. They and the axes are in the Cartesian frame of the primitive cell below. A small v is a vacancy.", "notes": ["A small a of Zr is rough, and wasn't used in finding the point group. The couplings were calculated with VASP's fine grid doubled. ", "In the search for starts this host's cell held electrons even around isovalent Zr, so a weakly held electron may be partly the host's own."], "structure_in_HSE06": {"in_words": "One Zr lies on a 7-fold site of Hf, with 6 O at 2.11 to 2.21 Å. A 3-fold site of O is empty, 2.12 Å from the Zr.", "atoms_as_element_x_y_z_spin": ["Zr -0.45 -0.89 0.37 0.28", "O 0.97 -1.82 1.62 0.00", "O -1.49 -2.19 -0.92 0.00", "O -2.07 0.23 -0.41 0.05", "O -0.96 0.19 2.14 0.02", "O -1.66 -2.17 1.60 0.01", "O 1.13 -1.75 -0.92 0.03", "Hf 2.30 1.92 0.40 0.14", "Hf -0.12 1.93 -2.28 0.18", "O 1.16 3.07 -0.93 0.06", "O 3.01 0.20 -0.38 0.04", "O 1.63 0.85 2.08 0.05", "O -1.44 2.85 -0.93 0.02", "O 1.64 0.89 -2.89 0.03"]}, "spin_on_all_atoms_by_element": {"HSE06": {"Hf": 0.35, "O": 0.37, "Zr": 0.28}, "DD-PBE0": {"Hf": 0.35, "O": 0.37, "Zr": 0.28}, "r²SCAN": {"Hf": 0.35, "O": 0.37, "Zr": 0.28}, "PBEsol": {"Hf": 0.36, "O": 0.37, "Zr": 0.26}}, "isotopes": {"⁹¹Zr": {"I": "5/2", "γ/2π_MHz/T": -3.975, "Q_barn": -0.176, "natural_abundance_percent": 11.22, "tests_on_radicals": {"with pure d spin": {"all_electron_a_in_HSE06_MHz": 241, "VASP's_error_percent": {"HSE06": 16, "r²SCAN": 58}}, "with s-like spin": {"all_electron_a_in_HSE06_MHz": -255, "VASP's_error_percent": {"HSE06": -12, "r²SCAN": -9, "PBEsol": -10}}, "VASP's_error_in_b_in_HSE06_percent": 0}}, "¹⁷⁷Hf": {"I": "7/2", "γ/2π_MHz/T": 1.728, "Q_barn": 3.37, "natural_abundance_percent": 18.6, "tests_on_radicals": {"with pure d spin": "none", "with s-like spin": {"all_electron_a_in_HSE06_MHz": 511, "VASP's_error_percent": {"HSE06": 10, "r²SCAN": 10, "PBEsol": 12}}, "VASP's_error_in_b_in_HSE06_percent": -7}}, "¹⁷O": {"I": "5/2", "γ/2π_MHz/T": -5.774, "Q_barn": -0.0256, "natural_abundance_percent": 0.038, "tests_on_radicals": {"with s-like spin": {"all_electron_a_in_HSE06_MHz": -275, "VASP's_error_percent": {"HSE06": 3, "r²SCAN": 15, "PBEsol": 6}}, "with pure p spin": {"all_electron_a_in_HSE06_MHz": -58.8, "VASP's_error_percent": {"HSE06": 5, "r²SCAN": 69, "PBEsol": 19}}, "VASP's_error_in_b_in_HSE06_percent": 2}}}, "about_the_shells": "No symmetry was imposed on the runs. The approximate point group has those of the crystal's operations that keep the nearby atoms within 0.07 Å (0.2 Å in a flexible network, if its bonds match), and the main spins and their couplings within 15%, in HSE06 or on a mesh if one was run. Spins and tensors are averaged over it, since the supercell and its k-point often have less symmetry than the defect. Where they split like nuclei by more than that, the group found is too low. A shell is the nuclei of one element that lie about as far from the defect's middle and whose principal values match within about 5% of the largest, by symmetry or by chance. Its values are their mean, and its place, neighbours and axis are those of one of them. Only the defect's own atoms, those with the most spin and the most strongly coupled are given, and none that lies nearly as close to the defect's image in the next cell. The values are for one frozen structure, whose spin can be gathered on fewer atoms than ESR finds. A real centre that hops or tunnels between like distortions shows their average, and one on another of the host's sites may differ.", "approximate_point_group": "C1", "shells": [{"nucleus": "⁹¹Zr", "count": 1, "role": "the defect's own and the one with the most spin in HSE06", "place_Å": "-0.45 -0.89 0.37", "neighbours": "6 O at 2.11 to 2.21 Å", "spin_on_each_atom": {"HSE06": 0.281, "DD-PBE0": 0.279, "r²SCAN": 0.28, "PBEsol": 0.263}, "spin_in_its_sphere_in_HSE06": {"s": 0.028, "p": 0.009, "d": 0.081, "f": 0.001}, "isotropic_a_MHz": {"HSE06": -128, "DD-PBE0": -124, "r²SCAN": -120, "PBEsol": -122}, "axial_b_MHz": {"HSE06": -15.4, "DD-PBE0": -15.4, "r²SCAN": -15.0, "PBEsol": -15.0}, "principal_values_in_HSE06_MHz": [-159, -114, -111], "axis_of_b_in_HSE06": "0.53 0.79 -0.31", "quadrupole_coupling_eQVzz/h_MHz": {"HSE06": -57.1, "DD-PBE0": -57.1, "r²SCAN": -57.6, "PBEsol": -56.7}, "η_in_HSE06": 0.44}, {"nucleus": "¹⁷⁷Hf", "count": 1, "place_Å": "-0.12 1.93 -2.28", "from_the_nearest_atom_with_the_most_spin_Å": 3.88, "neighbours": "6 O at 2.03 to 2.18 Å", "spin_on_each_atom": {"HSE06": 0.181, "DD-PBE0": 0.18, "r²SCAN": 0.181, "PBEsol": 0.179}, "spin_in_its_sphere_in_HSE06": {"s": 0.003, "p": 0.005, "d": 0.069}, "isotropic_a_MHz": {"HSE06": 95.5, "DD-PBE0": 96.4, "r²SCAN": 98.2, "PBEsol": 105}, "axial_b_MHz": {"HSE06": 7.76, "DD-PBE0": 7.86, "r²SCAN": 7.4, "PBEsol": 7.95}, "principal_values_in_HSE06_MHz": [111, 88.5, 87.1], "axis_of_b_in_HSE06": "0.09 -0.68 0.73"}, {"nucleus": "¹⁷⁷Hf", "count": 1, "place_Å": "2.30 1.92 0.40", "from_the_nearest_atom_with_the_most_spin_Å": 3.92, "neighbours": "6 O at 2.01 to 2.22 Å", "spin_on_each_atom": {"HSE06": 0.139, "DD-PBE0": 0.138, "r²SCAN": 0.136, "PBEsol": 0.136}, "spin_in_its_sphere_in_HSE06": {"s": 0.002, "p": 0.004, "d": 0.045}, "isotropic_a_MHz": {"HSE06": 49.6, "DD-PBE0": 50.0, "r²SCAN": 49.5, "PBEsol": 55.1}, "axial_b_MHz": {"HSE06": 7.1, "DD-PBE0": 7.2, "r²SCAN": 6.94, "PBEsol": 7.4}, "principal_values_in_HSE06_MHz": [63.8, 43.3, 41.7], "axis_of_b_in_HSE06": "0.77 0.55 0.33"}, {"nucleus": "¹⁷O", "count": 1, "place_Å": "1.16 3.07 -0.93", "from_the_nearest_atom_with_the_most_spin_Å": 4.46, "neighbours": "4 Hf at 2.09 to 2.34 Å", "spin_on_each_atom": {"HSE06": 0.064, "DD-PBE0": 0.064, "r²SCAN": 0.063, "PBEsol": 0.062}, "spin_in_its_sphere_in_HSE06": {"s": 0.001, "p": 0.016}, "isotropic_a_MHz": {"HSE06": -12.9, "DD-PBE0": -12.8, "r²SCAN": -15.5, "PBEsol": -11.0}, "core's_part_of_a_in_HSE06_MHz": 2.71, "axial_b_MHz": {"HSE06": -4.03, "DD-PBE0": -4.06, "r²SCAN": -4.39, "PBEsol": -3.77}, "principal_values_in_HSE06_MHz": [-21.0, -8.97, -8.86], "axis_of_b_in_HSE06": "0.48 0.82 -0.32", "quadrupole_coupling_eQVzz/h_MHz": {"HSE06": 0.96, "DD-PBE0": 0.96, "r²SCAN": 1.0, "PBEsol": 0.92}, "η_in_HSE06": 0.98}, {"nucleus": "¹⁷O", "count": 1, "place_Å": "1.63 0.85 2.08", "from_the_nearest_atom_with_the_most_spin_Å": 3.2, "neighbours": "3 Hf at 2.05 to 2.14 Å", "spin_on_each_atom": {"HSE06": 0.047, "DD-PBE0": 0.047, "r²SCAN": 0.047, "PBEsol": 0.046}, "spin_in_its_sphere_in_HSE06": {"s": 0.001, "p": 0.017}, "isotropic_a_MHz": {"HSE06": -12.3, "DD-PBE0": -12.2, "r²SCAN": -14.2, "PBEsol": -10.7}, "core's_part_of_a_in_HSE06_MHz": 2.84, "axial_b_MHz": {"HSE06": -3.82, "DD-PBE0": -3.84, "r²SCAN": -4.17, "PBEsol": -3.47}, "principal_values_in_HSE06_MHz": [-20.0, -8.58, -8.43], "axis_of_b_in_HSE06": "0.70 0.24 0.67", "quadrupole_coupling_eQVzz/h_MHz": {"HSE06": 1.34, "DD-PBE0": 1.3, "r²SCAN": 1.22, "PBEsol": 1.11}, "η_in_HSE06": 0.78}, {"nucleus": "¹⁷O", "count": 1, "place_Å": "-1.66 -2.17 1.60", "from_the_nearest_atom_with_the_most_spin_Å": 2.16, "neighbours": "3 Hf at 2.13 to 2.27 Å and 1 Zr at 2.16 Å", "spin_on_each_atom": {"HSE06": 0.014, "DD-PBE0": 0.014, "r²SCAN": 0.015, "PBEsol": 0.015}, "spin_in_its_sphere_in_HSE06": {"s": 0.002, "p": 0.009}, "isotropic_a_MHz": {"HSE06": -13.5, "DD-PBE0": -13.5, "r²SCAN": -14.7, "PBEsol": -13.4}, "core's_part_of_a_in_HSE06_MHz": 1.44, "axial_b_MHz": {"HSE06": -2.12, "DD-PBE0": -2.14, "r²SCAN": -2.27, "PBEsol": -2.09}, "principal_values_in_HSE06_MHz": [-17.8, -11.4, -11.4], "axis_of_b_in_HSE06": "0.67 0.43 -0.61", "quadrupole_coupling_eQVzz/h_MHz": {"HSE06": -1.21, "DD-PBE0": -1.21, "r²SCAN": -1.24, "PBEsol": -1.16}, "η_in_HSE06": 0.7}, {"nucleus": "¹⁷⁷Hf", "count": 1, "place_Å": "2.54 4.21 -2.17", "from_the_nearest_atom_with_the_most_spin_Å": 6.43, "neighbours": "7 O at 2.04 to 2.26 Å", "spin_on_each_atom": {"HSE06": 0.004, "DD-PBE0": 0.005, "r²SCAN": 0.005, "PBEsol": 0.006}, "spin_in_its_sphere_in_HSE06": {"d": 0.003}, "isotropic_a_MHz": {"HSE06": 15.2, "DD-PBE0": 15.6, "r²SCAN": 15.6, "PBEsol": 18.5}, "axial_b_MHz": {"HSE06": 0.55, "DD-PBE0": 0.56, "r²SCAN": 0.57, "PBEsol": 0.6}, "principal_values_in_HSE06_MHz": [16.3, 14.9, 14.4], "axis_of_b_in_HSE06": "0.82 0.46 -0.33"}, {"nucleus": "¹⁷O", "count": 1, "place_Å": "-2.07 0.23 -0.41", "from_the_nearest_atom_with_the_most_spin_Å": 2.12, "neighbours": "2 Hf at 2.05 to 2.15 Å and 1 Zr at 2.12 Å", "spin_on_each_atom": {"HSE06": 0.047, "DD-PBE0": 0.047, "r²SCAN": 0.046, "PBEsol": 0.045}, "spin_in_its_sphere_in_HSE06": {"s": 0.001, "p": 0.014}, "isotropic_a_MHz": {"HSE06": -9.04, "DD-PBE0": -8.88, "r²SCAN": -10.9, "PBEsol": -7.37}, "core's_part_of_a_in_HSE06_MHz": 2.4, "axial_b_MHz": {"HSE06": -3.4, "DD-PBE0": -3.41, "r²SCAN": -3.74, "PBEsol": -3.07}, "principal_values_in_HSE06_MHz": [-15.8, -5.74, -5.56], "axis_of_b_in_HSE06": "0.75 0.60 -0.28", "quadrupole_coupling_eQVzz/h_MHz": {"HSE06": 1.01, "DD-PBE0": 0.96, "r²SCAN": 0.85, "PBEsol": 0.76}, "η_in_HSE06": 0.79}], "agreement_between_methods": {"about": "Each is against HSE06. The overlap is 1 − Σ|s − s′|/Σ(|s| + |s′|) over all atoms, and is 1 where their spins are the same. The counts and the mean are over the shells above that have a principal value of 5 MHz or more in HSE06, and the mean is of the changes' sizes, in the principal value whose axis lies nearest to that of HSE06's largest. DD-PBE0 has nearly HSE06's share of exact exchange in this host, so their agreement is little test.", "DD-PBE0": {"overlap_of_the_atoms'_spins": 1.0, "shells_with_the_same_sign_of_a": "8 of 8", "same_strongest_shell": true, "mean_change_in_the_largest_principal_value_percent": 1}, "r²SCAN": {"overlap_of_the_atoms'_spins": 0.99, "shells_with_the_same_sign_of_a": "8 of 8", "same_strongest_shell": true, "mean_change_in_the_largest_principal_value_percent": 8}, "PBEsol": {"overlap_of_the_atoms'_spins": 0.97, "shells_with_the_same_sign_of_a": "8 of 8", "same_strongest_shell": true, "mean_change_in_the_largest_principal_value_percent": 10}}, "host_crystal": {"space_group": "Pca2_1", "primitive_cell_Å": ["0.0000 5.0301 0.0000", "0.0000 0.0000 5.0588", "5.2461 0.0000 0.0000"], "supercell_matrix": [[-2, 1, -1], [1, -2, -1], [-1, -2, 1]], "nearest_image_Å": 12.4}, "run_times": ["a rough start in PBEsol or PBEsol+U, an HSE06 relaxation, and the couplings in HSE06 and then in the three other methods, in VASP (143 atoms): 8,578 s on 16 vCPUs (AMD EPYC)."]}